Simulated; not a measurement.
{"formula": "K6Br5", "space_group": "C2/m", "property": "refractive index and optical absorption", "method": {"name": "r²SCAN+rVV10 by independent particles, moved to HSE06's gap, without excitons, local fields, phonons or spin–orbit coupling", "program": "dft", "known_error": "We have no test on magnets, and in our tests on 54 other crystals with direct gaps over 1.2 eV, it missed the refractive index measured below the gap by 3% on average."}, "notes": ["In a magnet one shift for all transitions is crude, and those within an ion's own shell, which colour many such crystals, are missing.", "The onsets share the error of HSE06's gap. We have no test on such magnets, and in our tests on 44 magnetic insulators of 3d metals HSE06 missed the measured gap by 0.7 eV on average.", "The remaining notes are on the crystal's structure and ground state.", "r²SCAN+rVV10 can choose the wrong magnetic order, or give one to a crystal that really has none."], "values": {"refractive_index_at_long_wavelengths": 1.89, "electronic_permittivity": 3.57, "refractive_index_at_589_nm": 1.62, "refractive_index_at_589_nm_by_polarisation": {"along a": 1.38, "perpendicular to the ab plane": 1.69, "along b": 1.8}, "birefringence_at_long_wavelengths": 0.045, "birefringence_at_589_nm": 0.418, "abbe_number": null, "onset_of_direct_absorption_at_1_per_μm_eV": 0.98, "onset_above_band_gap_eV": 0.22, "onset_of_direct_absorption_at_10_per_μm_eV": 1.04, "direct_absorption_at_589_nm_per_μm": 25, "efficiency_of_an_ideal_solar_cell_0.5_μm_thick_by_direct_absorption_percent": 12.5}, "structure": {"cell": {"a": 8.026, "b": 13.897, "c": 8.026, "beta": 109.5}, "sites": [["K", "4i", 0.2515, 0, 0.7501], ["K", "8j", 0.2514, 0.1658, 0.2514], ["Br", "2a", 0, 0, 0], ["Br", "4g", 0, 0.332, 0], ["Br", "4h", 0, 0.1664, 0.5]], "relaxed_in": "r²SCAN+rVV10", "starting_structure": "a calculated one from the Alexandria database"}, "ground_state": {"method": "r²SCAN+rVV10", "program": "dft", "energy_above_hull_meV_per_atom": 36, "magnetic_order": "antiferromagnetic"}, "notes_on_the_results": {"notes": ["Every transition is moved up by 0.12 eV, which makes the least direct gap 0.98 eV, as in HSE06. The band gap in HSE06 is 0.75 eV, and without phonons nothing is absorbed between the two.", "The transition across r²SCAN+rVV10's least direct gap is weak: its Kane energy 2|p|²/m is 0.47 eV, as a mean over polarisations. No transition at that point up to 3.0 eV higher has a mean Kane energy of 1 eV.", "The polarisations' onsets lie close together: their spread, from where one reaches 1 per μm to where all do, is 0.06 eV.", "Light of 589 nm lies above the direct gap, so the index there is the real part of a complex one, which we haven't tested and which can change fast with the wavelength. The mean index doesn't rise from 656 nm to 486, where it is 2.39 and 1.22, so it has no Abbe number.", "The mean indices, the absorption, its onsets and the efficiency are from n and k averaged over the three principal polarisations, whose permittivities are the eigenvalues of the complex tensor. The electronic permittivity is the mean of those eigenvalues in the static limit, and so needn't be the mean index squared. At 589 nm the three polarisations have indices of 1.49, 1.57 and 1.80, and coefficients 4πk/λ of 29, 25 and 22 per μm. The principal polarisations aren't all linear here, so their indices differ from those of linear ones, which give the birefringence. Where the polarisations differ much, a real film or powder can be far from their mean, depending on its grains' size and orientation.", "Sunlight (AM1.5G) offers 57.6 mA/cm² above the band gap of 0.75 eV, of which a film 500 nm thick on a mirror, with no reflection at its front, absorbs 29.9 by direct transitions. With only the radiative loss of a perfect absorber with that gap, a film's efficiency would be 12.5%.", "The remaining notes are on the crystal's structure and ground state.", "Each spin is spread over several atoms or lies between them. The spin density's absolute value adds up to 0.92 μB per formula unit, and the moments within atomic spheres, without their signs, to 0.10. The state that counts as parallel spins has a net moment of 1.00 μB per formula unit."]}, "run_times": {"this_property": ["HSE06 single point with band energies (22 atoms, 8 k-points, bands at 3 k-points, spin-polarised): 98 s on 32 vCPUs (Intel Xeon).", "r²SCAN+rVV10 single point with independent-particle optics, 2 runs (22 atoms, 108 k-points, spin-polarised): 86 s (1 k-point for the optics, 38 empty bands) and 87 min (141 empty bands, k·p interpolation between the k-points) on 16 vCPUs (Intel Xeon).", "Together these used 24 vCPU-hours."]}}